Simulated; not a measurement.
{"formula": "Pd7Ge2Sb", "space_group": "I4/mmm", "property": "plasma frequency and Fermi velocity", "method": {"name": "r²SCAN", "program": "The DFT code and BoltzTraP2 26.3.1", "known_error": "In our tests on 28 metals, its plasma frequencies missed the measured ones by 13% in the median and were mostly too high, most of all in the magnets Fe and FeSn, at 1.7 and 2.6 times the measured."}, "notes": ["BoltzTraP2 interpolated the bands from 918 irreducible k-points. The sums over the Fermi surface are at 300 K, without spin–orbit coupling. The plasma frequency is Drude's, unscreened. All electrons are taken to have one mean free path λ, which isn't calculated. Correlations that make electrons heavier are left out."], "structure": {"cell": {"a": 4.028, "c": 20.092}, "sites": [["Pd", "2a", 0, 0, 0], ["Pd", "4d", 0, 0.5, 0.25], ["Pd", "8g", 0, 0.5, 0.1019], ["Ge", "4e", 0, 0, 0.1742], ["Sb", "2b", 0, 0, 0.5]], "relaxed_in": "r²SCAN", "starting_structure": "a calculated one from the Alexandria database"}, "values": {"plasma_frequency_eV": 4.94, "rms_fermi_velocity_1e5_m_per_s": 6.6, "resistivity_times_mean_free_path_1e-16_ohm_m2": 14.0, "lowest_plasma_frequency_eV": 4.67, "highest_plasma_frequency_eV": 5.08, "resistivity_times_mean_free_path_along_best_axis_1e-16_ohm_m2": 13.2, "resistivity_times_mean_free_path_along_worst_axis_1e-16_ohm_m2": 15.7}, "ground_state": {"method": "r²SCAN", "program": "dft", "energy_above_hull_meV_per_atom": 35, "magnetic_order": "none"}, "notes_on_the_results": {"notes": ["The plasma frequency is 5.08 eV in the ab plane and 4.67 along c, with a root mean square of 4.94. On their own k-mesh, these sums have 0.35 states per eV and atom at the Fermi level.", "The resistivity times λ is 13.2 × 10⁻¹⁶ Ω m² in the ab plane and 15.7 along c, with a harmonic mean of 14.0."]}, "run_times": {"this_property": ["r²SCAN single point with band energies (10 atoms, 288 k-points, bands at 60 k-points): 29 s on 4 vCPUs (Intel Xeon).", "r²SCAN single point with band energies, 6 runs (10 atoms, 288 k-points): from 7 s (bands at 157 k-points) to 30 s (bands at 320 k-points) on 16 vCPUs, summing to 2.0 min.", "BoltzTraP2, band interpolation and Boltzmann transport, 4 runs (10 atoms, 8 bands): from 5 s (302 irreducible k-points) to 11 s (918 irreducible k-points) on 4 vCPUs (AMD EPYC), summing to 28 s.", "Together these used 35 vCPU-minutes."]}}